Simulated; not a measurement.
{"formula": "BaPdSeO6", "space_group": "P312", "property": "Bader charges", "method": {"name": "r²SCAN, with Bader's analysis of the density", "program": "our DFT code", "known_error": "In our tests on over 100 crystals, our DFT code's and VASP's mean charges of an element differed by 0.01 e in the median, and by about 0.3 e at most, in perchlorates, where our DFT code's match a calculation with all the electrons."}, "notes": ["A Bader charge is not an oxidation state: in a salt it's usually smaller, and in an alloy it also counts how the atoms share the space.", "Our own script averages the atoms' charges, and gives any maximum of the density on a bond between two like atoms of a non-metal or metalloid to those atoms.", "The remaining notes are on the crystal's structure and ground state.", "In our tests on compounds of Rh, Ir, Pd, Pt or Au with oxygen or a halogen, the gap in r²SCAN was typically 30 to 50% narrower than HSE06's, which may itself be too wide."], "structure": {"cell": {"a": 5.055, "c": 5.807}, "sites": [["Ba", "1a", 0, 0, 0], ["Pd", "1d", "1/3", "2/3", 0.5], ["Se", "1f", "2/3", "1/3", 0.5], ["O", "6l", 0.3886, 0.0277, 0.6796]], "relaxed_in": "r²SCAN", "starting_structure": "a calculated one from the Alexandria database"}, "values": {"mean_charges_e": {"Ba": 1.71, "Pd": 1.51, "Se": 2.86, "O": -1.01}, "mean_basin_volumes_Å3": {"Ba": 25.8, "Pd": 11.3, "Se": 6.4, "O": 14.0}}, "ground_state": {"method": "r²SCAN", "program": "our DFT code", "energy_above_hull_meV_per_atom": 113, "magnetic_order": "none"}, "run_times": {"this_property": ["Our DFT code, r²SCAN single point with Bader charges (9 atoms, 448 k-points): 14 s on 4 vCPUs (AMD EPYC)."]}}